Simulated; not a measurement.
{"formula": "RbK2AlAs2", "space_group": "Ibam", "property": "orbital make-up of the electronic states", "method": {"name": "r²SCAN+rVV10, with Löwdin's projections of the states", "program": "our DFT code", "known_error": "In our tests on 61 crystals, our DFT code and VASP agreed within 0.05 eV on a centre and 1 point on a share nine times in ten, but another choice of orbitals often changes a share by 10 to 60% of itself, and typically moves a centre by 0.1 eV, or by 0.3 for an early metal's d and 0.7 for a metal's p."}, "notes": ["Our DFT code projects the states on free atoms' orbitals, made orthogonal by Löwdin's method, and our own script averages over energy, so counts and shares are approximate.", "A shell's centre is the mean energy of the middle 80% of its filled states, over all its element's atoms, and its marks are the means around their 10% and 90% points. Its count includes its share of the bonds, so a formally empty shell has one too.", "Energies are from the valence-band top, and states are counted down to −17 eV. A shell may have gaps between its marks, so its centre is a mean and needn't be a level. Weight in a distant band can pull a mark far out, and the centre too.", "The shares of the highest filled and the lowest empty state are means over any states that are degenerate with them. Those within 0.3 eV can differ, since a flatter band nearby can outweigh that state.", "These states are calculated without spin–orbit coupling, which would split Rb 4p."], "caution": "Some of these results are doubtful; see the notes after them.", "values": {"filled_shells": {"Rb 4p": {"electrons_per_atom": 6.0, "centre_eV": -12.44, "lower_mark_eV": -13.1, "upper_mark_eV": -12.0}, "K 3p": {"electrons_per_atom": 6.0, "centre_eV": -14.8, "lower_mark_eV": -14.9, "upper_mark_eV": -14.7}, "Al 3p": {"electrons_per_atom": 1.9, "centre_eV": null, "lower_mark_eV": null, "upper_mark_eV": -1.2}, "As 4s": {"electrons_per_atom": 1.6, "centre_eV": -9.69, "lower_mark_eV": -10.6, "upper_mark_eV": -6.3}, "As 4p": {"electrons_per_atom": 4.4, "centre_eV": -1.45, "lower_mark_eV": -3.8, "upper_mark_eV": -0.4}}, "shares_within_0.3_eV_of_the_valence_band_top_percent": {"As 4p": 93, "the rest": 7}, "shares_within_0.3_eV_of_the_conduction_band_bottom_percent": {"As 4s": 21, "As 4p": 10, "the rest": 69}, "shares_of_the_highest_filled_state_percent": {"As 4p": 94, "the rest": 5}, "shares_of_the_lowest_empty_state_percent": {"As 4s": 25, "the rest": 75}}, "structure": {"cell": {"a": 8.254, "b": 14.013, "c": 6.637}, "sites": [["Rb", "4a", 0, 0, 0.25], ["K", "8j", 0.1899, 0.3173, 0], ["Al", "4b", 0.5, 0, 0.25], ["As", "8j", 0.1717, 0.5922, 0]], "relaxed_in": "r²SCAN+rVV10", "starting_structure": "a calculated one from the Alexandria database"}, "ground_state": {"method": "r²SCAN+rVV10", "program": "our DFT code", "energy_above_hull_meV_per_atom": 23, "magnetic_order": "none"}, "notes_on_the_results": {"notes": ["Part of Al 3p lies far down, among the s bands, which pull its lower mark down to −10.2 eV, and can pull its centre too, which comes out at −4.39 eV, so neither is given as a value.", "The highest energy at which Rb 4p holds most of the states is −11.74 eV, and the next band begins 0.85 eV above that. The highest energy at which K 3p holds most of the states is −14.65 eV, and the next band begins 1.20 eV above that.", "The rest of the states lies in shells that aren't named, such as most elements' outer s, or in no orbital, as between the atoms. At the conduction-band bottom it is so large that the named shells are a poor description. Most metals' empty p shells aren't projected on, so their neighbours' counts and shares take in part of that weight.", "The remaining notes are on the crystal's structure and ground state.", "At its size, the gap in r²SCAN+rVV10 is typically 20 to 40% too narrow, by our tests, and can be under half the real one."]}, "run_times": {"this_property": ["Our DFT code, r²SCAN+rVV10 single point with density of states (12 atoms, 5×5×5 k-mesh, 10×10×10 k-mesh for the density of states): 70 s on 16 vCPUs (Intel Xeon)."]}}